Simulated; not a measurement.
{"formula": "K2MnF6", "space_group": "P6_3mc", "property": "band gap and magnetic moments under pressure", "method": {"name": "r²SCAN+U (U = 1.7 eV on Mn), from cells of slightly less and more volume with the shape and atoms relaxed, at 0 K", "program": "dft", "known_error": "In our tests of r²SCAN on nine mostly stiff crystals without moments, the gap's dE/d ln V was on average 1.0 eV from the measured one and its dE/dP 7 meV per GPa, though a soft crystal's error per GPa can be many times that, and those tests say nothing of a magnet's slopes."}, "notes": ["The remaining notes are on the crystal's structure and ground state.", "In our tests on five chlorides and bromides, the gap in r²SCAN with a U was up to 1.5 eV too narrow. We have tested no fluoride, whose gap may be several eV too narrow.", "r²SCAN+U can choose the wrong magnetic order, or give one to a crystal that really has none."], "caution": "Some of these results are doubtful; see the notes after them.", "structure": {"cell": {"a": 5.679, "c": 9.236}, "sites": [["K", "2a", 0, 0, 0], ["K", "2b", "1/3", "2/3", 0.2271], ["Mn", "2b", "1/3", "2/3", 0.8443], ["F", "6c", 0.1794, 0.8206, 0.7362], ["F", "6c", 0.4825, 0.5175, 0.9592]], "relaxed_in": "r²SCAN+U (U = 1.7 eV on Mn)", "starting_structure": "a calculated one from the Materials Project"}, "values": {"gap_slope_with_pressure_meV_per_GPa": 0.5, "gap_slope_with_log_volume_eV": -0.01, "least_direct_gap_slope_with_log_volume_eV": -0.01, "log_moment_slope_with_log_volume": 0.03, "hydrostatic_bulk_modulus_GPa": 29.0}, "ground_state": {"method": "r²SCAN+U", "program": "dft", "energy_above_hull_meV_per_atom": 0, "band_gap_eV": 4.08, "magnetic_order": "ferromagnetic", "kind_of_order_is_decided_in_this_method": false}, "notes_on_the_results": {"notes": ["With 2% less and more volume (steps of 0.02 in ln V), and the shape and atoms relaxed, in the same magnetic order, the pressure changes by +0.62 and −0.55 GPa, which is a bulk modulus of 29.0 GPa. Each 1% of volume changes a by 0.30% and c by 0.39%.", "The r²SCAN+U gap changes by 0 meV when squeezed and by 0 meV when stretched, so dE/d ln V is −0.01 eV and dE/dP is 0.5 meV per GPa.", "The gap stays direct, so the least direct gap has nearly the same slope.", "The integral of the spin density's size, which is 0.37 μB per atom, changes by −0.07% when squeezed and by +0.06% when stretched, so d ln m/d ln V is 0.03. The net moment doesn't change.", "A slope of under 1 eV in the volume is within the method's error, so even its sign is unsure.", "The remaining notes are on the crystal's structure and ground state.", "The magnetic order is undecided, since the lowest states are too close to rank with confidence.", "The gap depends on the order: in r²SCAN+U and on the same k-points, another state, with opposed spins and no net moment, has a gap that is 0.07 eV wider."]}, "run_times": {"this_property": ["r²SCAN+U relaxation in a fixed cell, 5 runs (18 atoms, 196 k-points, spin-polarised): from 15 s (1 step) to 34 s (3 steps) on 16 vCPUs, summing to 2.1 min.", "r²SCAN+U single point with band energies, 3 runs (18 atoms, 196 k-points, bands at 32 k-points, spin-polarised): 18 to 19 s each on 16 vCPUs, summing to 55 s.", "Together these used 48 vCPU-minutes."]}}